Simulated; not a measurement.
{"formula": "Nd2Ni2Al", "space_group": "Immm", "property": "electric field gradients and quadrupole couplings", "method": {"name": "r²SCAN", "program": "our DFT code", "known_error": "In our tests on 74 crystals, 83 quadrupole couplings of various elements lay typically 10% from the measured ones, and within 25% four times in five, though small ones can be far off."}, "notes": ["The gradients are for atoms at rest. Vzz is the tensor's principal value of largest size. A coupling is the size of eQVzz/h, for the isotope's tabulated quadrupole moment Q (Stone, IAEA, INDC(NDS)-0833, 2021).", "The gradient at Ni is less sure than the known error says. In our repeats of gradients over 0.3 × 10²¹ V/m² that passed our other checks, our DFT code's and VASP's sizes differed by over a quarter at 17 of 48 sites of Ni and 12 of 44 of Ir, against 4% of all others.", "In our tests on five metals of lanthanides with 4f in the core, each relaxed in both codes, our DFT code's and VASP's gradients at atoms other than the lanthanide and Pt differed by up to a quarter, and small ones and their asymmetries by more.", "Any hyperfine field from the 4f moments of Nd is left out.", "The remaining notes are on the crystal's structure and ground state.", "Nd is calculated as trivalent, with its 4f electrons held in the core, so their moment and levels are left out. Its PAW file is pslibrary's, regenerated with an added f projector that was set by agreement with VASP."], "caution": "Some of these results are doubtful; see the notes after them.", "structure": {"cell": {"a": 4.252, "b": 5.459, "c": 8.619}, "sites": [["Nd", "4i", 0, 0, 0.2997], ["Ni", "4g", 0, 0.2578, 0], ["Al", "2b", 0, 0.5, 0.5]], "relaxed_in": "r²SCAN", "starting_structure": "a calculated one from the Materials Project"}, "values": {"sites": {"Nd": {"Vzz_1e21_V_per_m2": null}, "Ni": {"Vzz_1e21_V_per_m2": 4.93, "asymmetry": 0.17, "isotope": "61Ni", "quadrupole_coupling_size_MHz": 19.3, "highest_NQR_line_MHz": 9.71}, "Al": {"Vzz_1e21_V_per_m2": 1.61, "asymmetry": 0.69, "Vzz_axis": "along c", "isotope": "27Al", "quadrupole_coupling_size_MHz": 5.7, "highest_NQR_line_MHz": 1.59}}}, "ground_state": {"method": "r²SCAN", "program": "our DFT code", "energy_above_hull_meV_per_atom": 3, "magnetic_order_without_4f_moments": "none"}, "notes_on_the_results": {"notes": ["In 10²¹ V/m², Vzz comes out as +9.08 (asymmetry 0.14) at Nd. That isn't given as a value, since the 4f electrons are frozen as a round shell, which leaves out their own gradient.", "By Löwdin's projections, Al's p orbital along the axis of Vzz holds 0.81 electrons, and the two across it 0.87 each on average. These counts move charge from anions to cations, so they compare only between sites with like neighbours, and to about 0.03 electron. In our tests an imbalance of under 0.2 electron followed the gradient poorly.", "At Ni, a coarser mesh of k-points may change the gradient by up to a quarter, or by 0.04 × 10²¹ V/m² where it is small."]}, "run_times": {"this_property": ["Our DFT code, r²SCAN single point with electric field gradients (5 atoms, 4,000 k-points): 16 s on 16 vCPUs (AMD EPYC).", "Our DFT code, r²SCAN single point with electric field gradients (5 atoms, 1,944 k-points): 25 s on 4 vCPUs (AMD EPYC).", "Our DFT code, r²SCAN single point (5 atoms, 864 k-points): 21 s on 4 vCPUs (AMD EPYC).", "Together these used 7.3 vCPU-minutes."]}}